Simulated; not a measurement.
{"formula": "Ca4Al6O13", "space_group": "I-43m", "property": "point defect", "of": {"defect": "interstitial H"}, "method": {"name": "r²SCAN supercell at one k-point, searched from several starting structures in PBEsol, corrected for its size, and set against HSE06's band edges", "program": "VASP 6.6.1, with our DFT code for the band edges and the permittivity, and pydefect 0.10.1 for the correction", "known_error": "This sort of defect wasn't checked systematically, but donors' levels deeper than 0.1 eV were 0.4 eV from measured ones on average, and anion vacancies' 0.6 eV; formation energies were 0.5 eV off for Schottky and Frenkel pairs, nearly all in halides, and a like calculation of neutral oxygen vacancies was 0.8 eV off."}, "notes": ["Charges from +1 to −1 were calculated, in a supercell of 92 atoms whose images lie 12.4 Å apart. There, at one mean-value k-point, away from Γ, VASP relaxed twelve defect structures with PBEsol, and then, with r²SCAN, the best at each charge that the defect held. A relaxation stops, often at its first step in the second functional, once it is predicted to gain under 4 meV more in the first or 8 meV in the second, and that gain is counted. One that runs out of steps may have up to 50 meV left. The size correction (after Kumagai and Oba) uses a static permittivity of 6.4.", "Only its likeliest places were calculated, so a lower one may have been missed. Only the nearest neighbours are listed, so longer bonds may be left out. HSE06 often makes so wide a gap too narrow, by a few tenths of an eV or, in the widest, by over 2 eV, so levels may lie further from one edge or both than is given, and one just inside the true gap may be missed. The edges' error also passes into the formation energies of charged states, and of those with a shallow or localised carrier.", "The remaining notes are on the crystal's structure and ground state.", "The gap in r²SCAN is typically 20 to 30% too narrow, by our tests."], "caution": "Some of these results are doubtful; see the notes after them.", "structure": {"cell": {"a": 8.795}, "sites": [["Ca", "8c", 0.1538, 0.1538, 0.1538], ["Al", "12d", 0.25, 0.5, 0], ["O", "2a", 0, 0, 0], ["O", "24g", 0.1397, 0.1397, 0.4101]], "relaxed_in": "r²SCAN", "starting_structure": "a calculated one from the Materials Project"}, "values": {"host_band_gap_eV": 5.56, "stable_charges": [1, 0, -1], "transition_levels": [{"charges": "+1/0", "above_valence_band_eV": 3.76, "below_conduction_band_eV": 1.81, "kind": "electron localised at the defect"}, {"charges": "0/-1", "above_valence_band_eV": null, "below_conduction_band_eV": null}], "formation_energy_with_fermi_level_at_valence_band_top_eV": {"+1": -2.07, "0": 1.68, "-1": 6.08}, "formation_energy_with_fermi_level_in_mid_gap_eV": 0.71, "growth_for_these_energies": {"favours_the_defect": "most", "chemical_potentials_from_elements_at_0_K_eV": {"H": -0.71}, "in_equilibrium_with": ["H₂ gas at 1000 K and 1 bar"]}, "unpaired_electrons": {"+1": 0, "0": 1, "-1": 0}, "capture_of_a_carrier": {"charge_before": 0, "captures": "hole", "zero_phonon_line_eV": 3.76, "relaxation_energy_eV": 2.92, "mean_phonon_energy_meV": 137, "huang_rhys_factor": null, "classical_barrier_to_nonradiative_capture_eV": 0.06, "emission_peak_if_radiative_eV": null, "emission_width_at_300_K_eV": null}}, "ground_state": {"method": "r²SCAN", "program": "our DFT code", "energy_above_hull_meV_per_atom": 38, "magnetic_order": "none"}, "notes_on_the_results": {"notes": ["Aligned by the mean electrostatic potential, HSE06's valence-band top lies 0.78 eV below r²SCAN's, and its conduction-band bottom 0.28 eV above r²SCAN's, whose gap is 4.50 eV with the supercell's settings. Unless it is said below, a deep level stays put while those edges move, so its depth changes by that edge's shift.", "At the level (+1/0) the electron is localised in an antibonding orbital around one O (one with 3 Ca and 1 H neighbours). Its energy is taken from the orbital that it fills, in the distorted cell with that orbital empty, since r²SCAN would spread it out, and moves with the conduction-band bottom from r²SCAN to HSE06. The level (0/−1) isn't settled, since if the localised electron comes out too deep, it comes out too near the conduction band. The crossing (+1/−1) doesn't depend on that, and lies 4.08 eV above the valence-band top.", "At a charge of +1, it has 1 O at 0.99 Å. At a charge of −1, it has 3 Ca at 2.44 Å and 4 O at 2.49 to 2.90 Å. At a charge of 0 the defect has the localised electron. 51% of its orbital is on one O, with 28% on one H nearby. The O's bond to H, of 0.99 Å, lengthens by 0.44 Å, and its 3 bonds to Ca, of 2.43 Å, lengthen by 0.02 Å. The O moves 0.59 Å relative to those neighbours.", "At a charge of 0 the defect can capture a hole from the valence-band top, which frees 3.76 eV. The atoms then move, by 3.5 amu^½ Å in mass-weighted distance, and give 2.92 eV to phonons, so the emission peaks at 0.84 eV. Of that relaxation, 0.38 eV is the correction for the cell's size, mostly for the ions' polarisation beyond it. The motion and its forces are only those within the cell. By the forces that set off that motion, the phonons' mean energy is 137 meV, and so the Huang–Rhys factor is 21. That makes the band 1.49 eV wide at half its height in the cold, and 1.49 eV at 300 K. The two states' parabolas cross 0.06 eV up, which is the classical barrier to capture without light. Any error in HSE06's gap passes into these energies. Stiff modes rule the phonons' mean energy, and far softer ones the atoms' motion, so that Huang–Rhys factor can't be trusted. By these energies so much of what the capture frees goes to phonons that it would hardly give light, so its peak and width are only for information. The hole is taken from its band's edge, though by this method it first traps itself in this crystal, by 1.01 eV, which would lower the zero-phonon line by as much. In our tests in GaN, this method's emission peaks were 0.15 to 0.9 eV too low.", "These numbers aren't settled, and are only for information. Counted from the valence-band top, the runs put the level (0/−1) at 4.40 eV.", "H₂ is taken as no richer than at 1000 K and 1 bar, and all else is at 0 K. Steam and hydrogen's other gaseous compounds are counted only as solids at 0 K, so in a crystal that hydrogen reduces easily the true formation energy is higher. With the Fermi level less than 2.07 eV above the valence-band top its energy is below zero, so it would form until it had pushed the Fermi level back.", "The remaining notes are on the crystal's structure and ground state.", "Learned potentials relaxed some other structures of this formula and put them higher, and DFT didn't calculate them, so one may still be lower."]}, "run_times": {"this_property": ["Our DFT code, r²SCAN single point (23 atoms, 3×3×3 k-mesh): 8 s on 4 vCPUs (AMD EPYC).", "Our DFT code, HSE06 single point with band energies (23 atoms, 3×3×3 k-mesh, bands at 1 k-point): 30 s on 16 vCPUs (AMD EPYC).", "Our DFT code, r²SCAN single point with band energies (23 atoms, 4×4×4 k-mesh, bands at 4 k-points): 10 s on 4 vCPUs (AMD EPYC).", "Our DFT code, r²SCAN DFPT Γ-point phonons, permittivity and Born charges with their ground state (23 atoms, 3×3×3 k-mesh, further k-points of its own for the field's response): 35 s on 16 vCPUs (AMD EPYC).", "pydefect, finite-size charge corrections, 16 runs: 2 to 4 s each on 4 vCPUs (AMD EPYC), summing to 38 s.", "Its runs, timed or not, include those on the perfect crystal, and any on an element, but not those behind its hull of competing phases."]}}